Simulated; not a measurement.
{"formula": "La5Pb3Se", "space_group": "P6_3/mcm", "property": "relaxed structure and formation energy", "method": {"name": "r²SCAN", "program": "our DFT code", "known_error": "On alloys and other crystals with few anions or none in our tests, it missed measured formation enthalpies by 0.05 eV per atom and volumes by 1.5% on average. Its competing phases and elements may have used one too. Put on one zero, their energies agreed within 0.13 meV per atom in nine of ten, but about one magnetic run in fifty ended in another state."}, "notes": ["A learned potential took the relaxation's first steps, and DFT finished it. No distortion of lower symmetry was looked for, except any that an order of spins or orbitals brings, so the crystal may be unstable against one.", "The values with spin–orbit coupling rest on a further run, with no atom moved and the spins started along c. All the others leave it out. In our tests on six compounds, our DFT code and VASP differed by 0.01 eV per atom on average in the coupling's effect on the formation energy.", "The hull is built from a list of measured and predicted phases of these elements, in the same method. Most of those were relaxed by a learned potential and then loosely by DFT, which in a few left the potential's cell as it was.", "Without spin–orbit coupling, which lowers free atoms of Tl, Pb, Bi and Po, the cohesive energy is too high.", "The states at the Fermi level are averaged over about 0.1 eV.", "A label such as La1 counts that element's sites, in the structure's order.", "The formation energy is relative to double hcp La, fcc Pb and trigonal Se.", "Our list of phases has no other structure of this formula, so none was compared."], "caution": "Some of these results are doubtful; see the notes after them.", "structure": {"cell": {"a": 9.716, "c": 7.237}, "sites": [["La", "4d", "1/3", "2/3", 0], ["La", "6g", 0.2504, 0, 0.25], ["Pb", "6g", 0.6059, 0, 0.25], ["Se", "2b", 0, 0, 0]], "relaxed_in": "r²SCAN", "before_relaxation": {"source": "a calculated one from the Materials Project", "space_group": "P6_3/mcm", "cell": {"a": 9.71, "c": 7.236}, "sites": [["La", "4d", "1/3", "2/3", 0], ["La", "6g", 0.2504, 0, 0.25], ["Pb", "6g", 0.606, 0, 0.25], ["Se", "2b", 0, 0, 0]]}}, "values": {"formation_energy_eV_per_atom": -1.174, "energy_above_hull_meV_per_atom": 0, "cohesive_energy_eV_per_atom": 4.58, "band_gap_eV": 0.0, "states_at_fermi_level_per_eV_per_atom": 0.47, "unenhanced_sommerfeld_coefficient_mJ_per_K2_per_mol_of_atoms": 1.11, "density_g_per_cm3": 7.83, "volume_Å3_per_atom": 32.87, "magnetic_order": "ferromagnetic", "kind_of_order_is_decided_in_this_method": true, "net_moment_μB_per_formula_unit": 0.99, "formation_energy_with_spin_orbit_eV_per_atom": -1.194, "band_gap_with_spin_orbit_eV": 0.0, "states_at_fermi_level_with_spin_orbit_per_eV_per_atom": 0.48, "dimensions_of_bonding": 3, "is_polar": false, "nearest_neighbours_Å": {"La–Se": 3.03, "La–Pb": 3.36}, "neighbours": {"La1": "6 Pb at 3.49 Å and 8 La (2 at 3.62 and 6 at 4.13 Å)", "La2": "2 Se at 3.03 Å (73° apart), 5 Pb (2 at 3.36, 1 at 3.45 and 2 at 3.88 Å) and 6 La (4 at 4.13 and 2 at 4.21 Å)", "Pb": "9 La at 3.36 to 3.88 Å", "Se": "6 La at 3.03 Å [SeLa₆ octahedron]"}, "lowest_mixture_of_other_formulas": [{"formula": "La4Pb3", "space_group": "I-43d", "share_of_atoms": 0.778, "formation_energy_eV_per_atom": -0.848, "structure_is_from": "the Materials Project"}, {"formula": "LaSe", "space_group": "Fm-3m", "share_of_atoms": 0.222, "formation_energy_eV_per_atom": -2.256, "structure_is_from": "the Materials Project"}], "energy_above_that_mixture_meV_per_atom": -14}, "notes_on_the_results": {"notes": ["The relaxed crystal is itself among the listed phases, one from the Materials Project, and the Materials Project or the COD lists a sample in its space group.", "DFT often gives a metal weak moments that the real one lacks, so this one's may not be real."]}, "run_times": {"relaxation_and_ground_state": ["Our DFT code, r²SCAN single point, 2 runs (18 atoms): 23 s (96 k-points, light settings) and 47 s (3×3×3 k-mesh, spin-polarised) on 4 vCPUs (AMD EPYC).", "Our DFT code, r²SCAN single point, 13 runs: from 17 s (18 atoms, 175 k-points) to 2.5 min (36 atoms, 48 k-points, spin-polarised, light settings) on 16 vCPUs, summing to 13 min.", "Our DFT code, r²SCAN relaxation, 2 runs (18 atoms, 80 k-points): 16 s (4 steps) and 41 s (spin-polarised, 5 steps) on 16 vCPUs (AMD EPYC).", "Our DFT code, r²SCAN single point (18 atoms, 96 k-points, spin-polarised, light settings): 1.9 min on 16 vCPUs (AMD EPYC).", "Our DFT code, r²SCAN single point with band energies (18 atoms, 175 k-points, bands at 64 k-points, spin-polarised): 74 s on 16 vCPUs (AMD EPYC).", "Our DFT code, r²SCAN single point with density of states (18 atoms, 36 k-points, 288-point k-mesh for the density of states, spin-polarised): 30 s on 16 vCPUs (AMD EPYC).", "Our DFT code, r²SCAN+SOC single point with density of states (18 atoms, 36 k-points, 288-point k-mesh for the density of states): 9.3 min on 16 vCPUs (AMD EPYC).", "Together these used 7.2 vCPU-hours."]}}